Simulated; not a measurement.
{"formula": "Li2EuGeO2S2", "space_group": "C2", "property": "Mössbauer parameters", "of": {"nucleus": "151Eu"}, "method": {"name": "r²SCAN", "program": "dft", "known_error": "In our tests its isomer shifts missed 26 measured ones by 1.3 mm/s on average, of a range of 14."}, "notes": ["The parameters are for atoms at rest. Velocities are for the γ ray of 21.54 keV. The coupling is eQVzz, for the ground level's tabulated quadrupole moment Q of +903 mb (Stone, IAEA, INDC(NDS)-0833, 2021).", "The isomer shift is against EuF₃, from the density at the nucleus by a straight line that is fitted to the measured shifts of 26 sites. It spreads the shifts of Eu(II) about half as widely again as they are measured. For Eu(III) it has held only in oxides and a fluoride. Beside Cl and Br, r²SCAN left that ion partly divalent, and its shift 4 mm/s too low. We haven't compared this nucleus's calculated couplings with measured ones.", "Spin–orbit coupling is left out, which can move the gradients at and beside Eu. In our tests it moved some heavy elements' by next to nothing, and Bi's in Bi₂Se₃ by over half.", "The gradients are those of the magnetic state, whose order, uneven filling of the orbitals or slight distortion can give a site a gradient or an asymmetry that the structure's symmetry forbids.", "The remaining notes are on the crystal's structure and ground state.", "r²SCAN can make the volume of a compound of divalent Eu 5% too small.", "r²SCAN puts europium's filled 4f states too high, so the real gap may be much wider than r²SCAN's.", "r²SCAN can choose the wrong magnetic order, or give one to a crystal that really has none."], "caution": "The crystal's structure or ground state is in some doubt; see the notes after the results.", "structure": {"cell": {"a": 9.419, "b": 5.593, "c": 5.833, "beta": 120.25}, "sites": [["Li", "4c", 0.2432, 0, 0.6618], ["Eu", "2a", 0, 0.9265, 0], ["Ge", "2b", 0, 0.5515, 0.5], ["O", "4c", 0.1323, 0.7283, 0.4365], ["S", "4c", 0.1426, 0.3195, 0.8501]], "relaxed_in": "r²SCAN", "starting_structure": "a calculated one from the Open Quantum Materials Database"}, "values": {"sites": {"Eu": {"isomer_shift_mm_per_s": -12.5, "quadrupole_coupling_mm_per_s": -14.79, "Vzz_1e21_V_per_m2": -11.8, "asymmetry": 0.12, "Vzz_axis": "at 30° to its shortest bond (to O)"}}}, "ground_state": {"method": "r²SCAN", "program": "dft", "energy_above_hull_meV_per_atom": 78, "magnetic_order": "ferromagnetic", "kind_of_order_is_decided_in_this_method": false}, "notes_on_the_results": {"notes": ["No hyperfine field is given, since in our tests at Eu and Gd its contact part was 3 to 8 times the whole measured field.", "The remaining notes are on the crystal's structure and ground state.", "The magnetic order is undecided, since the lowest states are too close to rank with confidence.", "The gap depends on the order: in r²SCAN and on the same k-points, another state, with opposed spins and no net moment, has a gap that is 0.10 eV wider."]}, "run_times": {"this_property": ["r²SCAN single point with electric field gradients (8 atoms, 294 k-points, spin-polarised): 38 s on 16 vCPUs (Intel Xeon)."]}}